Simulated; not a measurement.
{"formula": "BaPtO2", "space_group": "Cmcm", "property": "effective masses", "method": {"name": "r²SCAN without spin–orbit coupling or phonons, as the bare bands' conductivity masses, averaged over each edge's carriers at 300 K", "program": "The DFT code and BoltzTraP2 26.3.1"}, "notes": ["A carrier's mass is the harmonic mean over directions.", "The distance to the next band is the least at one k-point, among the states within 0.1 eV of the edge.", "Spin–orbit coupling on its heavy atoms can change the masses markedly.", "Values are capped at 50 mₑ. A heavier mass is only rough, and the interpolation's noise can make it far too light.", "Coordinates of k are in the reciprocal axes of the conventional cell."], "caution": "Some of these results are doubtful; see the notes after them.", "structure": {"cell": {"a": 5.78, "b": 9.085, "c": 5.567}, "sites": [["Ba", "4c", 0, 0.345, 0.25], ["Pt", "4a", 0, 0, 0], ["O", "8g", 0.2272, 0.0816, 0.25]], "relaxed_in": "r²SCAN", "starting_structure": "a calculated one from the Alexandria database"}, "values": {"electron_mass_mₑ": 0.58, "electron_masses_by_direction_mₑ": {"along c": 0.32, "along a": 0.65, "along b": 1.8}, "electron_density_of_states_mass_mₑ": 0.74, "effective_density_of_conduction_states_at_300_K_per_cm3": 1.6e+19, "conduction_bottom_at": "Γ", "distance_to_the_next_conduction_band_eV": 0.8, "hole_mass_mₑ": 0.85, "hole_masses_by_direction_mₑ": {"along c": 0.28, "along a": "over 50", "along b": "over 50"}, "hole_density_of_states_mass_mₑ": 7.5, "effective_density_of_valence_states_at_300_K_per_cm3": 5.2e+20, "valence_top_at": "Γ", "distance_to_the_next_valence_band_eV": 0.48}, "ground_state": {"method": "r²SCAN", "program": "dft", "energy_above_hull_meV_per_atom": 75, "magnetic_order": "none"}, "notes_on_the_results": {"notes": ["Holes, whose edge lies at Γ: 0.28 mₑ along c, 110 along a and 640 along b, with a harmonic mean of 0.85. Their density-of-states mass, with all bands and valleys, is 7.53 mₑ. At the edge's own wavevector, the next band lies 0.57 eV lower. Among the states within 0.1 eV of the edge, that vertical distance falls to about 0.48 eV.", "With spin–orbit coupling the valence top is at the zone-boundary point k = (0, 1, 0), so the holes' masses may differ from these.", "The gap of these bands, 1.09 eV, is well under HSE06's with spin–orbit coupling, 1.85, so a light band's mass is probably too light.", "The remaining notes are on the crystal's structure and ground state.", "Another structure of this formula, one from our own calculations in space group Cmcm too but with its atoms arranged differently, lies 29 meV per atom below the crystal.", "In our tests on compounds of Rh, Ir, Pd, Pt or Au with oxygen or a halogen, so narrow a gap in r²SCAN was typically 45 to 65% narrower than HSE06's, which may itself be too wide."], "on_the_method": {"known_error": "These bands' gap is far from HSE06's, which our tests don't cover, and a light band's mass can then be off by a factor of two or more."}}, "run_times": {"this_property": ["r²SCAN single point with band energies, 3 runs (8 atoms, 60 k-points): from 5 s (bands at 1 k-point) to 17 s (bands at 115 k-points) on 4 vCPUs (AMD EPYC), summing to 33 s.", "r²SCAN single point with band energies, 4 runs (8 atoms, 60 k-points): from 9 s to 12 s (both of those: bands at 320 k-points) on 16 vCPUs (AMD EPYC), summing to 41 s.", "BoltzTraP2, band interpolation and Boltzmann transport (8 atoms, 3 bands, 699 irreducible k-points): 35 s on 4 vCPUs (AMD EPYC).", "Together these used 15 vCPU-minutes."]}}